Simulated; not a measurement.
{"formula": "Np2N3", "space_group": "Ia-3", "property": "electric field gradients and quadrupole couplings", "method": {"name": "r²SCAN", "program": "dft", "known_error": "In our tests on 74 crystals, none a known magnet or with a U, 83 quadrupole couplings lay typically 10% from the measured ones, but small ones can be far off, and in four salts with nearly degenerate d orbitals Fe's Mössbauer splittings were mostly 1.6 to 3 times too large."}, "notes": ["The gradients are for atoms at rest. Vzz is the tensor's principal value of largest size. A coupling is the size of eQVzz/h, for the isotope's tabulated quadrupole moment Q (Stone, IAEA, INDC(NDS)-0833, 2021). A site's number counts its element's sites in the structure's order.", "Spin–orbit coupling is left out, which can move the gradients at and beside Np. In our tests it moved some heavy elements' by next to nothing, and Bi's in Bi₂Se₃ by over half.", "The gradients are those of the magnetic state, whose order, uneven filling of the orbitals or slight distortion can give a site a gradient or an asymmetry that the structure's symmetry forbids. Where it makes a site's atoms differ, the largest is given. An NQR line leaves out the hyperfine field of that order, which would split it.", "The remaining notes are on the crystal's structure and ground state.", "A partly filled 5f shell has several states in r²SCAN, and a calculation can end in one that is up to 0.1 eV per atom above the lowest, with another gap and another ranking of the magnetic orders. In our tests, r²SCAN's volumes for metals with moments on uranium, plutonium or americium ran from 6% too small to 15% too large.", "The ground state's moments on neptunium are the spins alone, without the orbital moments that spin–orbit coupling brings. The real moments on neptunium, and their order, may be quite different, and in many such metals they vanish.", "DFT can miss strong correlation in the 5f bands of neptunium, so the real states at the Fermi level may be quite different.", "r²SCAN can give a metal moments that are too large, or that the real one lacks, and can choose the wrong order."], "values": {"sites": {"Np1": {"Vzz_1e21_V_per_m2": null}, "Np2": {"Vzz_1e21_V_per_m2": null}, "N": {"Vzz_1e21_V_per_m2": 0.88, "asymmetry": 0.59, "Vzz_axis": "at 38° to its shortest bond (to Np)", "isotope": "14N", "quadrupole_coupling_size_MHz": 0.434, "highest_NQR_line_MHz": 0.389}}}, "structure": {"cell": {"a": 10.697}, "sites": [["Np", "8a", 0, 0, 0], ["Np", "24d", 0.2773, 0, 0.25], ["N", "48e", 0.0993, 0.1312, 0.6323]], "relaxed_in": "r²SCAN", "starting_structure": "a measured one from the Crystallography Open Database"}, "ground_state": {"method": "r²SCAN", "program": "dft", "energy_above_hull_meV_per_atom": 0, "magnetic_order": "ferromagnetic"}, "notes_on_the_results": {"notes": ["In 10²¹ V/m², Vzz comes out as +61.4 (asymmetry 0.00) at Np1 and −41.8 (asymmetry 0.75) at Np2. That isn't given as a value, since the f shell may be partly filled, and this calculation can't be relied on for which of its orbitals are filled.", "By Löwdin's projections, N's p orbital along the axis of Vzz holds 1.30 electrons, and the two across it 1.32 each on average. These counts move charge from anions to cations, so they compare only between sites with like neighbours, and to about 0.03 electron. In our tests an imbalance of under 0.2 electron followed the gradient poorly.", "The remaining notes are on the crystal's structure and ground state.", "Spin–orbit coupling takes the ground state's density of states at the Fermi level from 0.31 to 0.38 per eV per atom."]}, "run_times": {"this_property": ["r²SCAN single point with electric field gradients, 2 runs (40 atoms, spin-polarised): 2.0 min (5×5×5 k-mesh) and 3.4 min (6×6×6 k-mesh) on 16 vCPUs (AMD EPYC).", "r²SCAN single point (40 atoms, 256 k-points, spin-polarised): 4.9 min on 16 vCPUs (AMD EPYC).", "Together these used 2.8 vCPU-hours."]}}